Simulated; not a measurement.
{"formula": "YMg2Co9", "space_group": "R-3m", "property": "Bader charges", "method": {"name": "r²SCAN, with Bader's analysis of the density", "program": "our DFT code", "known_error": "In our tests on over 100 crystals, our DFT code's and VASP's mean charges of an element differed by 0.01 e in the median, and by about 0.3 e at most, in perchlorates, where our DFT code's match a calculation with all the electrons."}, "notes": ["Sites are numbered by element in the order of the structure's list, and are given only where an element's atoms differ by 0.05 e or more.", "A Bader charge is not an oxidation state: in a salt it's usually smaller, and in an alloy it also counts how the atoms share the space.", "Our own script averages the atoms' charges, and gives any maximum of the density on a bond between two like atoms of a non-metal or metalloid to those atoms.", "Electrons between the atoms, as in an electride, count as an atom's unless the density has a maximum there.", "The remaining notes are on the crystal's structure and ground state.", "r²SCAN puts the magnetic metals Cr, Fe and Co too low in energy beside many of their compounds, so one that has been made can seem unstable, most of all where that element is among its competing phases.", "r²SCAN can give a metal moments that are too large, or that the real one lacks, and can choose the wrong order."], "caution": "The crystal's structure or ground state is in some doubt; see the notes after the results.", "values": {"mean_charges_e": {"Y": 1.66, "Mg": 1.57, "Co": -0.53}, "charges_of_unlike_sites_e": {"Co1": -0.78, "Co2": -0.33, "Co3": -0.56}, "mean_basin_volumes_Å3": {"Y": 14.0, "Mg": 5.7, "Co": 15.2}}, "structure": {"cell": {"a": 4.909, "c": 23.3}, "sites": [["Y", "3a", 0, 0, 0], ["Mg", "6c", 0, 0, 0.145], ["Co", "3b", 0, 0, 0.5], ["Co", "6c", 0, 0, 0.3338], ["Co", "18h", 0.1651, 0.8349, 0.2491]], "relaxed_in": "r²SCAN", "starting_structure": "a calculated one from the Alexandria database"}, "ground_state": {"method": "r²SCAN", "program": "our DFT code", "energy_above_hull_meV_per_atom": 23, "magnetic_order": "ferromagnetic"}, "notes_on_the_results": {"notes": ["The remaining notes are on the crystal's structure and ground state.", "In its magnetic order, a distortion strains the crystal by up to 0.7%, which is averaged out in the structure that is given."]}, "run_times": {"this_property": ["Our DFT code, r²SCAN single point with Bader charges (12 atoms, 576 k-points, spin-polarised): 94 s on 16 vCPUs (AMD EPYC)."]}}